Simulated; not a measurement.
{"film": "amorphous TiO₂", "guest": "V", "method": "Plane-wave PAW DFT in our DFT code, at Γ, in fixed periodic cells with one added atom of the guest. Many starts were proposed by a learned potential, and r²SCAN found every structure here, with a cutoff of 330 eV, coarse grids and a held total spin. Energies are single points at those structures, with a free spin and the program's search for lower electronic states, in r²SCAN, r²SCAN+rVV10 and PBEsol at 570 eV, and in HSE06 and DD-PBE0 at 510 eV. (The cutoffs are smooth, and the program's warnings quote their upper ends, 10% higher.) Another method may prefer another site, spin or path than r²SCAN's. DD-PBE0 is PBE0 with 1/ε∞ of exact exchange, here 0.18. A full shell with a wide gap was tested for a magnetic state only in r²SCAN. There is no spin–orbit coupling, and no thermal or zero-point term. A cell's highest filled and lowest empty Kohn–Sham levels are given where they lie at the guest, shifted for its images, which can put them outside the gap.", "cells": "The film is modelled by 6 periodic cells, with no surface, which were chosen from 8 for a low energy and a wide gap. First the learned potential PET-MAD-S 1.6 quenched them from the melt at a median rate of about 50 K/ps, with springs to keep hot anions from pairing. r²SCAN, in an earlier build of our DFT code, then aged each by keeping whichever of over 100 local disturbances lowered it, and r²SCAN+rVV10 relaxed it to zero stress. This record uses 3 of them.", "check_against_measurements": "We found no measured energy of solution or charge level to check these against. Ten ions' bonds in silica, two silicate glasses and As₂Se₃ were a mean of 3.7% from those in X-ray absorption, and mostly too long, which missed our mark of 3%. The measured ions have compensating charges nearby, which these lack, and six are in a glass of another composition.", "known_errors": "Cells scatter by a median 0.14 eV, and in 10 trials another seed's first search moved the stablest energy by a mean of 0.15 eV (each about 6% of a typical one), and at worst by 0.65 eV. In cells four times as large, 9 energies at charge +1 moved by a mean of 0.02 eV (about 1%), 16 at +2 by 0.10 eV (2%), and 10 at higher charges by 0.25 eV (5%), and at worst by 0.53 eV. About a tenth of charged sites have a potential that is centred away from the guest, and can be further off. VASP's r²SCAN, at the same structures, differed from 21 energies of solution by a mean of 0.04 eV (1.5%). A search twice as hard found a site over 0.1 eV lower for 16 of 81 charges, and ended that much higher for 3. Real films have rarer and deeper sites, and other defects, than a few small cells do, and their density may differ.", "film_alone": {"atoms_in_a_cell": {"O": 72, "Ti": 36}, "density_g_per_cm3": 3.83, "r²SCAN_permittivity_at_Γ_as_a_median_of_three_cells": {"static": 33.0, "optical": 5.44}, "gap_at_Γ_eV": {"r²SCAN": 3.01, "r²SCAN+rVV10": 3.01, "PBEsol": 2.63, "HSE06": 4.2, "DD-PBE0": 4.3}}, "definitions": "An energy of solution is that of moving one atom from its own crystal (bcc V, relaxed in each semilocal method on a dense mesh), or from the vacuum, to the lowest site found in a cell. Any electrons go to or from the middle of that method's gap. A real contact sets another Fermi level, and each eV higher adds the charge × 1 eV, so a negative energy needn't mean that the metal dissolves. A charge is the whole cell's, and needn't be the guest's oxidation state. Its images are corrected by Kumagai and Oba's scheme. Charges from 0 to +5 were tried. A learned potential relaxed over 100 starts in a cell, in its voids and its bonds, and at each charge r²SCAN relaxed the lowest few and some others. In cell 1 r²SCAN also started from low sites found there for Co, Nb and In. In cell 2 r²SCAN also started from low sites found there for Sb, Nb and Au. In cell 3 r²SCAN also started from low sites found there for Mo, Au and Cr. The guest replaces no atom, so a slow reaction with the film could end lower. A charge has values only if r²SCAN leaves no loose electron, hole or spin in the film in at least half of the cells, though the film's own bonds may take up or give a pair of electrons. A level under 0 or over the gap lies in a band. Two of the film's atoms count as bonded up to 0.33 Å over their covalent radii's sum, unless both are Si, Ge, B or P and they share two or more N, O or C neighbours. A bond is listed as broken or made only if their distance also changes by over 0.5 Å, and a metal's contacts with metals, Si or Ge aren't listed.", "stablest_charge_at_mid-gap": {"r²SCAN": "+5", "r²SCAN+rVV10": "+5", "PBEsol": "+5", "HSE06": "+5", "DD-PBE0": "+5"}, "its_mean_energy_of_solution_eV": {"from_its_crystal": {"r²SCAN": -6.62, "r²SCAN+rVV10": -6.69, "PBEsol": -5.99}, "from_the_free_atom": {"r²SCAN": -11.27, "r²SCAN+rVV10": -11.6, "PBEsol": -11.96, "HSE06": -10.72, "DD-PBE0": -10.83}}, "references'_moments_μB": {"the_free_atom": 5.0}, "mean_charge_levels_over_the_valence_edge_eV": {"r²SCAN": {"+5/+4": 1.92, "+4/+3": 2.29}, "r²SCAN+rVV10": {"+5/+4": 1.9, "+4/+3": 2.29}, "PBEsol": {"+5/+4": 2.03, "+4/+3": 2.23}, "HSE06": {"+5/+4": 2.26, "+4/+3": 2.79}, "DD-PBE0": {"+5/+4": 2.45, "+4/+3": 2.95}}, "methods_agree_on": {"the_stablest_charge": true, "the_sign_from_its_crystal": true, "the_sign_from_the_free_atom": true}, "by_charge": {"+3": {"mean_from_its_crystal_eV": {"r²SCAN": -5.41, "r²SCAN+rVV10": -5.51, "PBEsol": -4.37}, "mean_from_the_free_atom_eV": {"r²SCAN": -10.06, "r²SCAN+rVV10": -10.42, "PBEsol": -10.34, "HSE06": -9.87, "DD-PBE0": -9.74}, "r²SCAN_lowest_sites": {"cell 1": {"from_its_crystal_eV": -5.12, "charge_correction_in_that_eV": 0.38, "film's_bonds_changed": {"broken": {"Ti–O": 4}, "made": {"Ti–O": 5}}, "neighbours_Å": "O 1.86, O 1.88, O 1.93, O 1.95, O 2.06", "guest's_Bader_charge_e": 1.96, "cell's_moment_μB": 2.0, "guest's_Hirshfeld_moment_μB": 1.59, "highest_filled_level": {"over_the_film's_valence_edge_eV": 1.79, "share_on_the_guest": 0.67}, "atoms_within_3.6_Å_of_the_guest_xyz": "O -1.17 1.35 -0.52; O 0.66 -0.95 -1.49; O 1.27 1.45 -0.10; O -0.81 -0.48 1.70; O 1.58 -0.98 0.89; Ti 2.78 0.23 -0.50; Ti 0.01 2.93 -0.53; Ti 1.66 -2.54 -0.31; Ti 1.01 -0.67 2.81; O -0.08 -3.08 0.26; O 1.01 1.21 2.83; O -0.78 1.06 -3.16; Ti -2.38 0.03 2.53; O -2.40 -2.48 0.32; Ti -2.16 1.73 -2.11; O -1.42 -2.22 -2.32; O 2.38 1.13 -2.44"}, "cell 2": {"from_its_crystal_eV": -5.62, "charge_correction_in_that_eV": 0.45, "film's_bonds_changed": "none", "neighbours_Å": "O 1.96, O 1.97, O 1.99, O 2.03, O 2.09, O 2.16", "guest's_Bader_charge_e": 1.97, "cell's_moment_μB": 2.0, "guest's_Hirshfeld_moment_μB": 1.68, "highest_filled_level": {"over_the_film's_valence_edge_eV": 1.36, "share_on_the_guest": 0.72}, "atoms_within_3.6_Å_of_the_guest_xyz": "O 1.27 0.33 -1.47; O -0.94 -0.75 -1.56; O -0.20 0.61 1.88; O 0.50 -1.95 0.26; O -0.69 1.95 -0.30; O 2.03 -0.05 0.75; Ti 2.27 -1.54 -0.53; Ti 0.46 -0.64 -2.88; O -2.39 -1.03 1.56; Ti -0.81 2.58 1.42; Ti 1.60 0.32 2.59; Ti -1.14 2.31 -2.17; O 1.80 -1.95 -2.35; O -0.02 1.32 -3.30; O 2.80 2.11 -0.73"}, "cell 3": {"from_its_crystal_eV": -5.49, "charge_correction_in_that_eV": 0.43, "film's_bonds_changed": "none", "neighbours_Å": "O 1.99, O 2.00, O 2.03, O 2.03, O 2.08, O 2.25, O 2.25", "guest's_Bader_charge_e": 1.95, "cell's_moment_μB": 2.0, "guest's_Hirshfeld_moment_μB": 1.68, "highest_filled_level": {"over_the_film's_valence_edge_eV": 1.46, "share_on_the_guest": 0.72}, "atoms_within_3.6_Å_of_the_guest_xyz": "O 1.79 -0.81 0.30; O 0.06 -0.80 -1.83; O -1.99 0.07 -0.40; O -0.50 1.82 0.75; O 1.20 1.38 -0.99; O -0.99 -0.23 2.01; O -0.83 -2.09 0.15; Ti -2.30 -1.24 1.11; Ti 2.84 0.62 -0.25; Ti -1.74 -0.11 -2.35; Ti -2.01 2.29 -0.26; Ti 0.09 -2.84 -1.40; O -1.65 1.86 -2.10; O 1.91 0.07 2.68; Ti -1.03 1.77 2.62; O 0.53 -2.15 2.56; Ti 2.24 -1.56 2.12; O 2.72 2.02 1.06; Ti 1.00 3.17 -1.30"}}}, "+4": {"mean_from_its_crystal_eV": {"r²SCAN": -6.2, "r²SCAN+rVV10": -6.29, "PBEsol": -5.28}, "mean_from_the_free_atom_eV": {"r²SCAN": -10.85, "r²SCAN+rVV10": -11.2, "PBEsol": -11.25, "HSE06": -10.56, "DD-PBE0": -10.54}, "r²SCAN_lowest_sites": {"cell 1": {"from_its_crystal_eV": -6.37, "charge_correction_in_that_eV": 0.28, "film's_bonds_changed": {"broken": {"Ti–O": 10}, "made": {"Ti–O": 11}}, "neighbours_Å": "O 1.60, O 1.94, O 1.96, O 2.01, O 2.14, O 2.33", "guest's_Bader_charge_e": 2.13, "cell's_moment_μB": 1.0, "guest's_Hirshfeld_moment_μB": 0.93, "highest_filled_level": {"over_the_film's_valence_edge_eV": 1.65, "share_on_the_guest": 0.71}, "atoms_within_3.6_Å_of_the_guest_xyz": "O -1.56 -0.36 -0.10; O -0.07 1.82 -0.67; O 1.21 -0.40 -1.49; O -0.02 0.57 1.92; O 0.38 -2.07 0.38; O 2.17 -0.11 0.85; Ti 2.37 -1.69 -0.25; O -0.65 -2.00 -2.29; O -1.79 -1.41 2.30; Ti -1.64 0.91 2.69; Ti 1.76 0.16 2.83; Ti -0.37 -2.54 2.24; Ti 0.99 -1.50 -2.95; Ti -1.35 2.41 -2.08; O 2.44 2.50 0.05; O -2.78 1.72 -1.22; Ti 0.91 3.37 -0.44"}, "cell 2": {"from_its_crystal_eV": -6.07, "charge_correction_in_that_eV": 0.58, "film's_bonds_changed": {"broken": {"Ti–O": 2}, "made": {"Ti–O": 2}}, "neighbours_Å": "O 1.62, O 1.90, O 1.98, O 2.04, O 2.06, O 2.35", "guest's_Bader_charge_e": 2.14, "cell's_moment_μB": 1.0, "guest's_Hirshfeld_moment_μB": 0.91, "highest_filled_level": {"over_the_film's_valence_edge_eV": 1.28, "share_on_the_guest": 0.69}, "atoms_within_3.6_Å_of_the_guest_xyz": "O -1.27 -0.57 -0.84; O 1.26 -0.04 -1.42; O -0.08 0.61 1.88; O -0.45 1.97 -0.29; O 0.61 -1.93 0.38; O 2.21 -0.02 0.79; Ti 2.35 -1.56 -0.46; Ti -0.69 2.55 1.45; O -2.33 -1.07 1.83; Ti 1.71 0.35 2.63; Ti -0.88 2.26 -2.18; O -1.84 -2.97 -0.43; Ti -1.84 -2.14 -2.11; O -2.39 1.21 -2.31; O 0.29 1.34 -3.28"}, "cell 3": {"from_its_crystal_eV": -6.16, "charge_correction_in_that_eV": 0.55, "film's_bonds_changed": {"broken": {"Ti–O": 52}, "made": {"Ti–O": 50}}, "neighbours_Å": "O 1.70, O 1.86, O 1.95, O 2.01, O 2.08, O 2.39", "guest's_Bader_charge_e": 2.19, "cell's_moment_μB": 1.0, "guest's_Hirshfeld_moment_μB": 0.94, "highest_filled_level": {"over_the_film's_valence_edge_eV": 0.89, "share_on_the_guest": 0.74}, "lowest_empty_level": {"over_the_film's_valence_edge_eV": 2.3, "share_on_the_guest": 0.53}, "atoms_within_3.6_Å_of_the_guest_xyz": "O 1.50 -0.13 0.80; O -0.99 -1.11 1.12; O 0.32 -1.82 -0.61; O -1.08 1.66 0.35; O -0.83 0.59 -1.81; O 1.18 1.86 -0.94; Ti -0.56 2.64 -1.26; Ti 2.31 -1.93 0.43; O -0.64 0.47 3.06; O -2.27 -1.60 -1.55; Ti -0.50 -2.97 1.21; O 2.78 -1.29 -1.40; O -3.04 0.25 1.59; Ti -0.74 -2.82 -1.83; Ti -2.09 -0.94 2.66; Ti -2.48 1.98 1.61"}}}, "+5": {"mean_from_its_crystal_eV": {"r²SCAN": -6.62, "r²SCAN+rVV10": -6.69, "PBEsol": -5.99}, "mean_from_the_free_atom_eV": {"r²SCAN": -11.27, "r²SCAN+rVV10": -11.6, "PBEsol": -11.96, "HSE06": -10.72, "DD-PBE0": -10.83}, "r²SCAN_lowest_sites": {"cell 1": {"from_its_crystal_eV": -6.91, "charge_correction_in_that_eV": 0.46, "film's_bonds_changed": {"broken": {"Ti–O": 11}, "made": {"Ti–O": 10}}, "neighbours_Å": "O 1.58, O 1.75, O 1.87, O 1.90, O 2.21, O 2.48", "guest's_Bader_charge_e": 2.28, "cell's_moment_μB": 0, "lowest_empty_level": {"over_the_film's_valence_edge_eV": 2.32, "share_on_the_guest": 0.47}, "atoms_within_3.6_Å_of_the_guest_xyz": "O -1.45 -0.58 -0.25; O -0.21 1.62 -0.63; O 1.06 -0.60 -1.42; O -0.15 0.29 1.87; O 2.00 -0.36 0.87; O 0.28 -2.44 0.39; Ti 2.22 -1.97 -0.20; O 2.26 2.26 0.03; O -0.76 -2.23 -2.26; Ti -1.80 0.63 2.70; Ti 1.62 -0.11 2.89; Ti -1.52 2.18 -2.08; O -1.95 -1.64 2.24; Ti 0.84 3.30 -0.42; O -2.89 1.45 -1.16; Ti 3.34 0.77 -0.36; Ti -0.51 -2.76 2.18; Ti 0.91 -1.68 -3.00"}, "cell 2": {"from_its_crystal_eV": -6.75, "charge_correction_in_that_eV": 0.71, "film's_bonds_changed": {"broken": {"Ti–O": 33}, "made": {"Ti–O": 28}}, "neighbours_Å": "O 1.67, O 1.69, O 1.79, O 1.91, O 2.08", "guest's_Bader_charge_e": 2.33, "cell's_moment_μB": 0, "lowest_empty_level": {"over_the_film's_valence_edge_eV": 2.34, "share_on_the_guest": 0.45}, "atoms_within_3.6_Å_of_the_guest_xyz": "O 0.57 -1.53 0.35; O -0.49 0.40 1.57; O 1.36 1.12 -0.30; O -1.79 0.25 -0.60; O -0.01 -0.55 -2.01; Ti 0.48 -2.01 2.25; Ti -1.96 -0.64 -2.29; Ti -1.50 2.05 2.04; Ti 3.25 0.59 -0.11; O -1.24 3.12 0.69; Ti 1.38 -0.16 -3.18; O 3.29 -1.13 0.52; O -1.99 -2.45 -1.70"}, "cell 3": {"charge_correction_in_that_eV": 0.87, "film's_bonds_changed": {"broken": {"Ti–O": 14}, "made": {"Ti–O": 16}}, "neighbours_Å": "O 1.70, O 1.72, O 1.74, O 1.88, O 2.08", "guest's_Bader_charge_e": 2.37, "cell's_moment_μB": 0, "lowest_empty_level": {"over_the_film's_valence_edge_eV": 2.07, "share_on_the_guest": 0.49}, "atoms_within_3.6_Å_of_the_guest_xyz": "O -0.37 -1.64 -0.26; O -1.59 0.55 0.33; O 1.25 -0.33 1.16; O 0.47 0.22 -1.81; O 0.62 1.98 -0.05; Ti 1.14 2.09 -1.94; O 2.96 0.88 -1.18; Ti -3.31 0.04 -0.32; Ti 0.64 -1.15 -3.15; Ti 2.49 -1.68 1.66; O 1.75 -3.01 0.16; O -2.73 0.11 -2.19; Ti 0.03 -3.44 -0.77"}}}}, "charges_with_no_value": {"0": "In r²SCAN an electron lies in the film, away from the guest, in most or all of the cells.", "+1": "In r²SCAN an electron lies in the film, away from the guest, in most or all of the cells.", "+2": "In r²SCAN an electron lies in the film, away from the guest, in most or all of the cells."}, "run_times": ["the guest's starting places, by geometry alone, 3 runs: 7 s each on 4 vCPUs (AMD EPYC 9755).", "relaxations with a learned potential, and not DFT, 36 runs (109 atoms): 4 to 25 s each on one shared H100.", "relaxations at each charge, in r²SCAN at the searches' cutoff, in our DFT code, 3 runs (109 atoms): 139 to 199 s each on one H100.", "relaxations at each charge, in r²SCAN at the searches' cutoff, in our DFT code, 11 runs (109 atoms): 263 to 1,882 s each on 4 vCPUs (AMD EPYC 9755).", "relaxations of the film with the guest taken out, in r²SCAN at the searches' cutoff, in our DFT code, 5 runs (108 atoms): 128 to 1,423 s each on 4 vCPUs (AMD EPYC 9755).", "single points in r²SCAN, with the search for lower states, in our DFT code, 5 runs (108 atoms): 199 to 299 s each on 8 vCPUs (AMD EPYC 9755).", "single points in r²SCAN, then r²SCAN+rVV10, then PBEsol, with the search for lower states, in our DFT code, 12 runs (108 to 109 atoms): 77 to 448 s each on 8 vCPUs (AMD EPYC, AMD EPYC 9755).", "single points in HSE06, then DD-PBE0, with the search for lower states, in our DFT code, 3 runs (108 atoms): 14 to 15 s each on one H200.", "single points in HSE06, then DD-PBE0, with the search for lower states, in our DFT code, 9 runs (109 atoms): 17 to 39 s each on one H100.", "the free atom in r²SCAN, in our DFT code (1 atoms): 92 s on 8 vCPUs (AMD EPYC).", "the free atom in r²SCAN+rVV10, in our DFT code (1 atoms): 97 s on 8 vCPUs (AMD EPYC).", "the free atom in PBEsol, in our DFT code (1 atoms): 85 s on 8 vCPUs (AMD EPYC).", "the free atom in HSE06, in our DFT code (1 atoms): 114 s on 8 vCPUs (AMD EPYC).", "the free atom in DD-PBE0, in our DFT code (1 atoms): 163 s on 8 vCPUs (AMD EPYC 9755).", "the guest's own crystal, relaxed in r²SCAN, in our DFT code (1 atoms): 15 s on 8 vCPUs (AMD EPYC).", "the guest's own crystal, relaxed in r²SCAN+rVV10, in our DFT code (1 atoms): 14 s on 8 vCPUs (AMD EPYC).", "the guest's own crystal, relaxed in PBEsol, in our DFT code (1 atoms): 9 s on 8 vCPUs (AMD EPYC)."]}